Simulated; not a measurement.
{"step": "Ta((CH3)3CN)(HN(CH3)2)(NH)* → Ta((CH3)3CN)(NH)* + HN(CH3)2*", "face": "ε-TaN(10-11)", "about": "Part of a network of reactions for the thermal atomic layer deposition of TaN on itself. The slab was cut from the crystal at rev-vdW-DF2's lattice (a = 5.210, c = 2.913 Å), and is 9.2 Å thick, with its lowest 58% of atoms held and N outermost. In rev-vdW-DF2 it had the lowest surface energy of 12 endings with the film's own formula, of 4 low-index faces that aren't polar, each in its smallest cell. In rev-vdW-DF2's tests of this slab with Cl, CO and an adatom, a finer k-mesh than the energies' moved an energy of adsorption by up to 0.02 eV (0.7%), a wider cell (where the site was the same) by 0.006 eV (0.3%), and more held layers by 0.03 eV (1.1%), where the percentages are of those energies' mean size. Vibrations are taken on a rigid slab, so by the reduced mass the stretch of a bond to one of its N, other than H's, can be a quarter or more too low. The film is taken to be this form of the crystal, though it may grow in another, or be amorphous.", "method": "Plane-wave PAW DFT in our DFT code. rev-vdW-DF2 made the structures and vibrations, from starts that learned potentials proposed, and r²SCAN+rVV10, optB88-vdW and RPBE are single points on those structures. optB88-vdW is close kin to rev-vdW-DF2, so their agreement shows little, and RPBE has no dispersion, so it binds large fragments too weakly. A star marks what is adsorbed. Each fragment is alone in its cell on a clean face, where a film that grows is crowded and rough. Energies are electronic, with no zero-point energy unless they say so. The slab is Ta84N84, with its lowest 98 atoms held, in a cell of 1.96 nm² by 27.5 Å, with a dipole correction. Its k-mesh is 2×2 shifted for structures and 2×2 shifted for energies, which are extrapolated from a Gaussian smearing of 0.2 eV. Each energy had a search for lower electronic states. rev-vdW-DF2's also tested for a magnet, and the other methods have spin only where it found one. Wavenumbers are with the slab held still, so by the reduced mass the stretch of a bond to one of its atoms is too low, by up to about half where that atom is much the lighter. Reactants and products are each at their lowest found, and apart, from runs that aren't among those timed here. Atoms count as bonded within 1.22 times the sum of their covalent radii plus 0.1 Å, and hollows of different stacking aren't told apart.", "search": "The learned potential PET-MAD began 18 scans and 40 guesses with the bonds half made, and refined the lowest, which it also tried at 24 other places. Another learned potential climbed from 32 copies of the lowest tops. DFT tried 3 of the lowest paths, and a lower one may exist. Moves between sites and conformers are taken to be faster than the step. One calculator jumped between all these structures, which is the likely cause of any warning on its trajectory's energy.", "known_errors": ["Against 15 barriers of small molecules on Ru, Rh, Ir and NiAl, derived from measurements (three are those of functionals that match molecular beams, one of them RPBE), the mean absolute error was 0.41 eV (46% of the mean size) in rev-vdW-DF2, 0.50 (55%) in r²SCAN+rVV10, 0.35 (39%) in optB88-vdW and 0.16 (18%) in RPBE. On average rev-vdW-DF2 put the 7 from the gas 0.56 eV (77%) too low, the 5 splittings on the surface 0.29 eV (31%) too low and the 3 recombinations 0.28 eV (22%) too high. In rev-vdW-DF2, 29 differences between them of over 0.2 eV (0.87 on average) were 58% off, and 86% had the right sign. So rev-vdW-DF2 missed our pass mark (0.2 eV and 25%, with differences under 50% off and 85% right in sign). RPBE met it. Trends between faces are barely tested. No measured case had a halogen, a precursor or a large ligand, or was on Mo or a silicide.", "In all 26 whole reactions that were checked against tabulated enthalpies (of metal halides, carbonyls and RuO₄), all four methods put the way from the gaseous precursor to the film too far uphill, by a mean 1.6 to 1.9 eV a molecule (47% to 57% of the mean size). Their spread doesn't show this error, and how it's shared among the steps is unknown.", "A random 162 steps were searched again on PET-MAD alone, about three times as hard and from another seed. In rev-vdW-DF2 its top was over 0.1 eV lower (about 14% of a typical barrier) in 24, and that much higher in 11. Only 10 of the lower ones were converged saddles that lead to the products, and those were at most 0.5 eV lower.", "As a test of the program alone, VASP made r²SCAN+rVV10 single points on the same structures for 1099 steps of smaller fragments without spin. Its barriers differed from our DFT code's by a mean 0.004 eV (0.6% of their mean size), and by at most 0.03."], "outcome": "The top is a saddle that was converged on DFT's forces, with a negative curvature along its mode. DFT relaxations from its two sides gave the structures before and after it. Those could stop at 0.05 eV/Å, so either may be a shelf and no true minimum. The saddle's mode hardly changes the reacting Ta–N distance, so it's mainly another motion, such as a turn, a slide or an approach to the slab.", "top_above_the_reactants_eV": {"rev-vdW-DF2": 1.44, "r²SCAN+rVV10": 1.51, "optB88-vdW": 1.43, "RPBE": 1.22, "range": "0.29 eV, 21% of their mean size (0.08 eV without RPBE)"}, "reaction_energy_eV": {"rev-vdW-DF2": 0.07, "r²SCAN+rVV10": 0.09, "optB88-vdW": 0.04, "RPBE": -0.02, "range": "0.11 eV, of values near zero (0.05 eV without RPBE)", "signs": "too near zero to tell"}, "rates": {"about": "By transition-state theory, at kT/h over the highest in free energy of the top and the two sides, with no tunnelling, diffusion or count of equivalent paths. Where two fragments meet, a constant is per site, and is to be multiplied by both coverages. The adsorbate's atoms vibrate harmonically on a rigid slab, with imaginary modes and those under 50 cm⁻¹ raised to that, which understates the entropy of what is loosely bound.", "°C": [200, 300, 400], "forward": {"rev-vdW-DF2_zero_point_change_to_the_top_eV": -0.08, "rev-vdW-DF2_prefactor_over_the_top_at_300_°C_per_s": "2.7e+13", "log10_rate_constant_per_s": {"rev-vdW-DF2": [-1.1, 1.5, 3.3], "r²SCAN+rVV10": [-1.9, 0.8, 2.8], "optB88-vdW": [-1.0, 1.5, 3.3], "RPBE": [1.2, 3.4, 4.9], "range": [3.1, 2.6, 2.1], "range_without_RPBE": [0.9, 0.7, 0.5]}}, "backward": {"rev-vdW-DF2_zero_point_change_to_the_top_eV": -0.08, "rev-vdW-DF2_prefactor_over_the_top_at_300_°C_per_s": "1.3e+13", "log10_rate_constant_per_s": {"rev-vdW-DF2": [-0.6, 1.8, 3.5], "r²SCAN+rVV10": [-1.1, 1.4, 3.2], "optB88-vdW": [-0.9, 1.6, 3.4], "RPBE": [0.7, 2.9, 4.4], "range": [1.8, 1.5, 1.2], "range_without_RPBE": [0.5, 0.4, 0.3]}}}, "in_rev-vdW-DF2": {"apart": {"Ta((CH3)3CN)(HN(CH3)2)(NH)*": "Ta to 1 N and 4 Ta; N to 1 Ta; N to 2 Ta", "Ta((CH3)3CN)(NH)*": "Ta to 1 N and 4 Ta; N to 1 Ta (×2)", "HN(CH3)2*": "N to 1 Ta"}, "along_the_path": {"before": {"eV_against_the_top_on_the_structures_mesh": -1.13, "parting_Ta1–N20_Å": 2.3, "bonded": "Ta to 1 N and 4 Ta; N to 1 Ta (×2)"}, "top": {"eV_against_the_top_on_the_structures_mesh": 0.0, "parting_Ta1–N20_Å": 3.95, "bonded": "Ta to 1 N and 4 Ta; N to 1 Ta; C to 1 Ta; H to 1 Ta; N to 2 Ta"}, "after": {"eV_against_the_top_on_the_structures_mesh": -0.71, "parting_Ta1–N20_Å": 4.02, "bonded": "Ta to 1 N and 4 Ta; N to 1 Ta (×2); N to 2 Ta"}}, "at_the_top": {"bonds_to_the_slab_Å": {"Ta1–N(s)": [2.08], "Ta1–Ta(s)": [2.8, 2.85, 3.31, 3.36], "N15–Ta(s)": [2.09], "C16–Ta(s)": [2.74], "H19–Ta(s)": [2.19], "N26–Ta(s)": [2.13, 2.54]}, "own_bonds_Å": {"C2–C6": 1.53, "C6–C7": 1.54, "C6–C11": 1.53, "Ta1–N15": 1.94, "C6–N15": 1.48, "C16–N20": 1.45, "N20–C22": 1.46, "Ta1–N26": 2.03}, "bader_charge_e": -0.63, "bader_charges_e": {"Ta1": 1.48, "C2": 0.01, "C6": 0.37, "C7": -0.0, "C11": 0.02, "N15": -1.28, "C16": 0.27, "N20": -0.97, "C22": 0.33, "N26": -1.46}, "work_function_eV": {"clean": 4.27, "with_it": 3.46}, "d_band_centre_of_the_bonded_atoms_when_clean_eV": 0.88, "largest_move_of_a_slab_atom_Å": 0.19, "wavenumbers_cm-1": "99i 41 45 46 62 82 87 100 106 108 162 168 176 180 205 232 258 262 281 299 329 349 384 440 460 482 485 549 616 662 700 774 803 888 894 926 927 978 1004 1009 1016 1044 1120 1135 1160 1194 1199 1236 1331 1334 1341 1367 1407 1409 1410 1415 1424 1429 1438 1440 1448 1452 1460 1523 2538 2854 2863 2872 2882 2922 2931 2955 2957 2987 2994 2999 3007 3013 3033 3324 3386", "structure_Å": "Ta1 0.00 0.00 1.28; C2 -1.03 -3.49 2.58; H3 -1.24 -4.07 3.49; H4 -1.90 -2.86 2.36; H5 -0.89 -4.20 1.75; C6 0.23 -2.63 2.77; C7 -0.01 -1.65 3.93; H8 -0.86 -0.97 3.71; H9 -0.28 -2.18 4.86; H10 0.89 -1.04 4.13; C11 1.43 -3.53 3.09; H12 1.60 -4.24 2.27; H13 2.35 -2.92 3.20; H14 1.26 -4.09 4.02; N15 0.52 -1.85 1.56; C16 3.33 3.26 2.16; H17 2.37 3.62 1.74; H18 3.64 4.00 2.93; H19 4.20 3.30 1.42; N20 3.22 1.88 2.58; H21 2.43 1.77 3.22; C22 4.45 1.36 3.18; H23 5.25 1.40 2.42; H24 4.79 1.94 4.06; H25 4.30 0.31 3.46; N26 -2.00 0.26 1.03; H27 -2.75 -0.07 1.66; Ta(s) 0.39 0.89 -1.34; Ta(s) -2.10 -1.52 -0.78; Ta(s) -2.27 1.76 -0.46; Ta(s) 1.20 -1.95 -0.42; N(s) 1.69 0.08 0.08; Ta(s) 3.32 3.76 -0.54"}}, "notes": ["Whatever has over nine atoms other than H is in a wider cell than the rest. Each energy is taken against its own cell's clean slab."], "run_times": ["a search for a fragment's poses with the learned potential PET-MAD (195 atoms): 1,455 s on 16 vCPUs (AMD EPYC).", "a search for a step's saddles with the learned potential PET-MAD (195 atoms): 2,573 s on 16 vCPUs (AMD EPYC).", "rev-vdW-DF2 search for a saddle and its ends in our DFT code, with the learned potential PET-MAD choosing the steps, 2 runs (195 atoms): 3,862 to 18,157 s each on 16 vCPUs (AMD EPYC).", "rev-vdW-DF2 relaxation of a slab in our DFT code (168 atoms): 202 s on 16 vCPUs (Intel Xeon).", "a run of our DFT code that needed more memory, 2 runs (168 to 195 atoms): 312 to 412 s each on 16 vCPUs (AMD EPYC).", "rev-vdW-DF2 single point on a slab in our DFT code, with a search for lower electronic states, 2 runs (168 to 195 atoms): 691 to 890 s each on 32 vCPUs (AMD EPYC).", "r²SCAN+rVV10 single point on a slab in our DFT code, with a search for lower electronic states, 2 runs (168 to 195 atoms): 1,000 to 1,075 s each on 16 vCPUs (Intel Xeon).", "optB88-vdW single point on a slab in our DFT code, with a search for lower electronic states, 2 runs (168 to 195 atoms): 391 to 496 s each on 16 vCPUs (Intel Xeon).", "RPBE single point on a slab in our DFT code, with a search for lower electronic states, 2 runs (168 to 195 atoms): 263 to 431 s each on 16 vCPUs (AMD EPYC, Intel Xeon).", "rev-vdW-DF2 single point on a slab in our DFT code, with a search for lower electronic states (168 atoms): 192 s on 16 vCPUs (AMD EPYC).", "searches for saddles and their ends with a learned potential, and not DFT (195 atoms): 61 s on one shared H100.", "rev-vdW-DF2 force constants of an adsorbate by finite differences in our DFT code, 5 runs (195 atoms): 2,830 to 9,708 s each on 16 vCPUs (AMD EPYC, Intel Xeon)."]}